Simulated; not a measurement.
{"formula": "Ti3SiN", "space_group": "Cmcm", "property": "dilute substitutional solute", "of": {"solute": "O", "on_the_site_of": "N"}, "method": {"name": "r²SCAN supercell, relaxed in a fixed cell and corrected for its strain", "program": "dft", "known_error": "In pure non-magnetic metals, plain r²SCAN missed 22 measured heats of solution by 0.13 eV on average and up to 0.5, 32 changes of volume by 0.6 Å³ and up to 3.8, with transition metals' the worst, and 18 bindings with a vacancy by 0.07 eV and up to 0.2, and all three heats at saturation were 0.3 to 0.7 eV too high; no compound was checked."}, "notes": ["One atom of O took the place of one of N in a supercell of 60 atoms that repeats every 9.4 Å, and the atoms were relaxed in the fixed cell."], "structure": {"cell": {"a": 3.123, "b": 10.369, "c": 8.037}, "sites": [["Ti", "4c", 0, 0.0503, 0.25], ["Ti", "8f", 0, 0.37, 0.0483], ["Si", "4c", 0, 0.7458, 0.25], ["N", "4a", 0, 0, 0]], "relaxed_in": "r²SCAN", "starting_structure": "a calculated one, made by putting other elements into a structure from the Materials Project or the Crystallography Open Database and relaxing it with the learned potential PET-OMat"}, "values": {"replaces": "N", "heat_of_solution_from_its_element_eV": -5.77, "chemical_potential_of_the_replaced_atom_for_that_heat_from_its_element_eV": -4.2, "heat_of_solution_at_saturation_eV": -0.05, "change_of_volume_Å3_per_solute_atom": -0.7}, "ground_state": {"method": "r²SCAN", "program": "dft", "energy_above_hull_meV_per_atom": 0, "magnetic_order": "none"}, "notes_on_the_results": {"notes": ["Its heat of solution on N is −5.77 eV, counted from O₂ molecules, so dissolving it gives off heat. That is for the growth of the host that favours the solute most, with a chemical potential, counted from the element at 0 K, of −4.20 eV for N, in equilibrium with solid Ti₂N from the Materials Project and solid Ti₅Si₃ from the Materials Project. At saturation the heat on N is −0.05 eV, with chemical potentials, counted from the elements at 0 K, of −5.63 eV for O and −4.11 eV for N, in equilibrium with solid Ti₃SiO from Alexandria. That heat depends on how stable solid Ti₃SiO really is, for which only a predicted structure was used. With little or no cost even then, it may dissolve far beyond the dilute limit, or form a compound that isn't listed. The other elements' sites weren't calculated, and may be cheaper.", "Relaxing moves the nearest atoms: 6 Ti by 0.03 Å outwards. The O stays on the site, and as nearest neighbours has 6 Ti at 2.09 to 2.13 Å. By the cell's stress and the host's bulk modulus, each atom of O would shrink the crystal by 0.7 Å³, or 5% of a mean atom's volume. This state has no moments, and no run started with one on the solute.", "No site between the atoms was calculated. The cell was relaxed again after the O had been pushed 0.3 Å off its place, so that no symmetry could hold it. That gained no more than 0.02 eV. A lower form may still have been missed. Zero-point motion and the entropy of vibrations are left out."]}, "run_times": {"this_property": ["Choice of a supercell: 4 s on 16 vCPUs (AMD EPYC).", "r²SCAN single point, 5 runs: from 11 s (10 atoms, 1,080 k-points) to 98 s (60 atoms, 180 k-points) on 16 vCPUs (Intel Xeon), summing to 3.4 min.", "r²SCAN relaxation in a fixed cell, 3 runs (60 atoms, 3×3×3 k-mesh): from 30 s (4 steps) to 1.7 min (5 steps) on 16 vCPUs (Intel Xeon), summing to 2.8 min.", "Together these used 1.7 vCPU-hours.", "Its runs, timed or not, include those on the perfect crystal, but not any shared ones behind its elements' energies and its competing phases."]}}